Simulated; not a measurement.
{"formula": "Ca3FeAlSi3O12", "space_group": "Ia-3", "property": "refractive index and optical absorption", "method": {"name": "r²SCAN+U by independent particles, moved to HSE06's gap, without excitons, local fields, phonons or spin–orbit coupling", "program": "dft", "known_error": "We have no test on magnets, and in our tests on 54 other crystals with direct gaps over 1.2 eV, it missed the refractive index measured below the gap by 3% on average."}, "notes": ["In a magnet one shift for all transitions is crude, and those within an ion's own shell, which colour many such crystals, are missing.", "The onsets share the error of HSE06's gap. In our tests on 44 magnetic insulators of 3d metals, HSE06 missed the measured gap, mostly an edge of absorption, by 0.7 eV on average, and was usually too wide.", "The remaining notes are on the crystal's structure and ground state.", "In our tests on oxides, the gap in r²SCAN with a U missed measured ones by 0.5 eV on average, and was about as often too wide as too narrow.", "r²SCAN+U can choose the wrong magnetic order, or give one to a crystal that really has none."], "structure": {"cell": {"a": 11.958}, "sites": [["Ca", "24d", 0.1226, 0, 0.25], ["Fe", "8a", 0, 0, 0], ["Al", "8b", 0.25, 0.25, 0.25], ["Si", "24d", 0.3707, 0, 0.25], ["O", "48e", 0.0423, 0.0494, 0.6555], ["O", "48e", 0.0985, 0.2054, 0.2855]], "relaxed_in": "r²SCAN+U (U = 2.5 eV on Fe)", "starting_structure": "a calculated one from the Materials Project"}, "values": {"refractive_index_at_long_wavelengths": 1.78, "electronic_permittivity": 3.16, "refractive_index_at_589_nm": 1.8, "abbe_number": 41, "onset_of_direct_absorption_at_1_per_μm_eV": 4.27, "onset_above_band_gap_eV": 0.14, "onset_of_direct_absorption_at_10_per_μm_eV": 4.65, "direct_absorption_at_589_nm_per_μm": 0, "efficiency_of_an_ideal_solar_cell_0.5_μm_thick_by_direct_absorption_percent": 0.0}, "ground_state": {"method": "r²SCAN+U", "program": "dft", "energy_above_hull_meV_per_atom": 3, "magnetic_order": "antiferromagnetic"}, "notes_on_the_results": {"notes": ["Every transition is moved up by 1.11 eV, which makes the least direct gap 4.13 eV, as in HSE06. That is also its band gap.", "The transition across r²SCAN+U's least direct gap is forbidden or nearly so: its Kane energy 2|p|²/m is under 0.01 eV. The first transition at that point whose mean Kane energy is 1 eV or more lies 1.56 eV higher.", "Up to 11 eV, the mean ε₂, smoothed by 0.1 eV, has peaks of 0.99 at 4.9 eV, 1.4 at 5.9 eV and 0.77 at 7.8 eV."]}, "run_times": {"this_property": ["HSE06 single point with band energies (160 atoms, 4 k-points, bands at 2 k-points, spin-polarised): 2.4 min on 32 vCPUs (AMD EPYC).", "r²SCAN+U single point with independent-particle optics (160 atoms, 32 k-points, 1,092 bands, k·p interpolation between the k-points, spin-polarised): 6.4 min on 16 vCPUs (AMD EPYC).", "r²SCAN+U single point with independent-particle optics (160 atoms, 32 k-points, 1 k-point for the optics, 387 empty bands, spin-polarised): 5.7 min on 16 vCPUs (AMD EPYC).", "Together these used 4.5 vCPU-hours."]}}